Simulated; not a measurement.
{"step": "C2H2* → 2 CH*", "covered_by": "AlCl*, 4 in the cell, or 4.4 a nm²", "face": "CoAl(110)", "about": "Part of a network of reactions for the thermal atomic layer deposition of CoAl on itself. The slab was cut from the crystal at rev-vdW-DF2's lattice (a = 2.839 Å), and is 6.2 Å thick, with its lowest 50% of atoms held and Al and Co outermost. It's the face that NiAl and RhAl have lowest in rev-vdW-DF2, and its surface energy is 5% above that of CoAl's own lowest, (210), at the middle of the film's range of chemical potentials. In rev-vdW-DF2's tests of this slab with Cl, CO and an adatom, a finer k-mesh than the energies' moved an energy of adsorption by up to 0.02 eV (0.8%), a wider cell (where the site was the same) by 0.006 eV (0.3%), and more held layers by 0.04 eV (1.9%), where the percentages are of those energies' mean size. The clean slab has no moment in rev-vdW-DF2, but r²SCAN+rVV10 has a magnetic state that is 41 meV an atom lower, which isn't used.", "method": "Plane-wave PAW DFT in our DFT code. rev-vdW-DF2 made the structures and vibrations, from starts that learned potentials proposed, and r²SCAN+rVV10, optB88-vdW and RPBE are single points on those structures. optB88-vdW is close kin to rev-vdW-DF2, so their agreement shows little. RPBE has no dispersion, so it binds large fragments too weakly, to the slab and to each other. A star marks what is adsorbed. Energies are electronic, with no zero-point energy unless they say so. PET-MAD ran with D3 dispersion. The slab is Al32Co32, with its lowest 32 atoms held, in a cell of 0.91 nm² by 22.5 Å, with a dipole correction. Its k-mesh is 2×2 shifted for structures and 3×3 shifted for energies, which are extrapolated from a Gaussian smearing of 0.2 eV. Each energy had a search for lower electronic states. rev-vdW-DF2's also tested for a magnet, and the other methods have spin only where it found one. In a bond or a structure the slab's atoms are marked (s) and the layer's (l), and z is from the slab's highest atom under the layer alone. Atoms count as bonded within 1.22 times the sum of their covalent radii plus 0.1 Å, and hollows of different stacking aren't told apart. Wavenumbers are with the slab held still, so by the reduced mass the stretch of a bond to one of its atoms is too low, by up to about half where that atom is much the lighter. The layer is held still too, so the stretch of a heavy atom's bond to one of its light atoms can be several times too low. The layer's copies are spectators, and whatever the equation names is added to them. Every structure has that same count, which stay whole on the slab but are arranged anew, and its energy is taken against the layer alone, as its own search arranged it, which needn't be the lowest way. What is added can squeeze the spectators into the rest of a small cell, which can cost more than on a wide face at this coverage. Only a metal atom that is added, bare or in a complex, may bond to spectators, and not if one of its ligands is their like. Any other bond to one counts as another species, and so as another step. Whether such a layer would form, or last at a process's temperature, isn't tested here. Each reactant and product is at its lowest found, in a cell of its own with the whole layer.", "the_layer_alone_in_rev-vdW-DF2": {"copies_by_their_bonds": {"Al to 2 Al and 2 Co": 4}}, "search": "The learned potential PET-MAD began 18 scans and 40 guesses with the bonds half made, tried tops in 64 further arrangements of the spectators, and refined the lowest. DFT tried 1 of its lowest paths, and a lower one may exist. Moves between sites, of the spectators too, are taken to be faster than the step.", "known_errors": ["Against 15 barriers of small molecules on Ru, Rh, Ir and NiAl, derived from measurements (three are those of functionals that match molecular beams, one of them RPBE), the mean absolute error was 0.41 eV (46% of the mean size) in rev-vdW-DF2, 0.50 (55%) in r²SCAN+rVV10, 0.35 (39%) in optB88-vdW and 0.16 (18%) in RPBE. On average rev-vdW-DF2 put the 7 from the gas 0.56 eV (77%) too low, the 5 splittings on the surface 0.29 eV (31%) too low and the 3 recombinations 0.28 eV (22%) too high. In rev-vdW-DF2, 29 differences between them of over 0.2 eV (0.87 on average) were 58% off, and 86% had the right sign. So rev-vdW-DF2 missed our pass mark (0.2 eV and 25%, with differences under 50% off and 85% right in sign). RPBE met it. Trends between faces are barely tested. No measured case had a halogen, a precursor or a large ligand, or was on Mo or a silicide.", "That check is of clean faces. Among spectators only two values were checked, water's binding among O on Ru and CO's barrier to burning among O on Rh (with 0.44 of a layer, against the measured 0.5), and the mean absolute error was 0.18 eV (20% of the mean size) in rev-vdW-DF2, 0.33 (37%) in r²SCAN+rVV10, 0.18 (21%) in optB88-vdW and 0.27 (30%) in RPBE. These are too few for a pass.", "A lower arrangement may exist. A fragment that is no step's reactant has seldom had such a start.", "Of 161 random states and tops on covered faces, a search twice as long from another seed found one lower by over 0.1 eV for 29 (18%), by 1.12 eV at most, and only a higher one for 25. It found one for 1 of the 2 that had none.", "In 14 random cases with no spin in the narrower cells, VASP's r²SCAN+rVV10 gave the saddles' heights over their two ends within 0.008 eV of this program's on average (1.0% of their mean size), and 0.04 eV at worst."], "outcome": "The top is a saddle that was converged on DFT's forces, with a negative curvature along its mode. DFT relaxations from its two sides gave the structures before and after it. Those could stop at 0.05 eV/Å, so either may be a shelf and no true minimum.", "top_above_the_reactants_eV": {"covered": {"rev-vdW-DF2": 1.76, "r²SCAN+rVV10": 1.83, "optB88-vdW": 1.74, "RPBE": 1.77, "range": "0.09 eV, 5% of their mean size (0.09 eV without RPBE)"}, "clean": {"rev-vdW-DF2": 1.62, "r²SCAN+rVV10": 1.71, "optB88-vdW": 1.58, "RPBE": 1.63}}, "top_above_the_free_molecule_eV": {"covered": {"rev-vdW-DF2": -1.31, "r²SCAN+rVV10": -1.71, "optB88-vdW": -1.18, "RPBE": -0.44, "range": "1.27 eV, 109% of their mean size (0.53 eV without RPBE)", "signs": "agree"}, "clean": {"rev-vdW-DF2": -1.44, "r²SCAN+rVV10": -1.77, "optB88-vdW": -1.32, "RPBE": -0.68}}, "top_above_the_products_eV": {"covered": {"rev-vdW-DF2": 1.34, "r²SCAN+rVV10": 1.37, "optB88-vdW": 1.29, "RPBE": 1.43, "range": "0.14 eV, 10% of their mean size (0.08 eV without RPBE)"}, "clean": {"rev-vdW-DF2": 1.3, "r²SCAN+rVV10": 1.34, "optB88-vdW": 1.24, "RPBE": 1.37}}, "reaction_energy_eV": {"covered": {"rev-vdW-DF2": 0.42, "r²SCAN+rVV10": 0.46, "optB88-vdW": 0.45, "RPBE": 0.34, "range": "0.12 eV, 29% of their mean size (0.04 eV without RPBE)", "signs": "agree"}, "clean": {"rev-vdW-DF2": 0.31, "r²SCAN+rVV10": 0.37, "optB88-vdW": 0.34, "RPBE": 0.26}}, "rise_of_the_top_from_the_clean_face_eV": {"rev-vdW-DF2": 0.14, "r²SCAN+rVV10": 0.06, "optB88-vdW": 0.14, "RPBE": 0.24, "range": "0.18 eV, 124% of their mean size (0.08 eV without RPBE)", "signs": "agree"}, "rates": {"about": "By transition-state theory, at kT/h over the highest in free energy of the top and the two sides, with no tunnelling, diffusion or count of equivalent paths. Where two fragments meet, a constant is per site, and is to be multiplied by both coverages. The adsorbate's atoms vibrate harmonically on a rigid slab, with imaginary modes and those under 50 cm⁻¹ raised to that, which understates the entropy of what is loosely bound. They leave out the layer's own vibrations and the entropy of its arrangements.", "°C": [200, 300, 400], "forward": {"rev-vdW-DF2_zero_point_change_to_the_top_eV": -0.07, "rev-vdW-DF2_prefactor_over_the_top_at_300_°C_per_s": "7.3e+12", "log10_rate_constant_per_s": {"rev-vdW-DF2": [-5.3, -2.0, 0.2], "r²SCAN+rVV10": [-6.0, -2.7, -0.3], "optB88-vdW": [-5.0, -1.9, 0.4], "RPBE": [-5.3, -2.1, 0.1], "range": [1.0, 0.8, 0.7], "range_without_RPBE": [1.0, 0.8, 0.7]}}, "backward": {"rev-vdW-DF2_zero_point_change_to_the_top_eV": 0.01, "rev-vdW-DF2_prefactor_over_the_top_at_300_°C_per_s": "4.1e+12", "log10_rate_constant_per_s": {"rev-vdW-DF2": [-1.8, 0.7, 2.5], "r²SCAN+rVV10": [-2.2, 0.4, 2.2], "optB88-vdW": [-1.2, 1.2, 2.9], "RPBE": [-2.8, -0.1, 1.8], "range": [1.6, 1.3, 1.1], "range_without_RPBE": [1.0, 0.8, 0.7]}}, "from_the_gas": {"about": "Of an ideal gas that is trapped at every collision, and then either leaves or takes this step, on 15 sites a nm². It assumes a free way to where the path begins, which may be a ready hole in the layer, so the real chance may be orders of magnitude lower.", "collisions_per_site_and_s_at_10_Pa": [16000.0, 14000.0, 13000.0], "log10_chance_per_collision_if_the_way_in_is_free": {"rev-vdW-DF2": [0.0, 0.0, 0.0], "r²SCAN+rVV10": [0.0, 0.0, 0.0], "optB88-vdW": [0.0, 0.0, 0.0], "RPBE": [-0.1, -0.4, -0.8], "range": [0.1, 0.4, 0.8], "range_without_RPBE": [0.0, 0.0, 0.0]}}}, "in_rev-vdW-DF2": {"apart": {"C2H2*": "C to 1 Al and 2 Co (×2)", "CH*": "C to 2 Al and 2 Co"}, "along_the_path": {"before": {"eV_against_the_top_on_the_structures_mesh": -0.9, "parting_C1–C3_Å": 1.43, "bonded": "C to 1 Al and 2 Co; C to 2 Al and 1 Co"}, "top": {"eV_against_the_top_on_the_structures_mesh": 0.0, "parting_C1–C3_Å": 2.12, "bonded": "C to 2 Al and 2 Co (×2)"}, "after": {"eV_against_the_top_on_the_structures_mesh": -0.2, "parting_C1–C3_Å": 2.71, "bonded": "C to 2 Al and 2 Co (×2)"}}, "at_the_top": {"bonds_to_the_slab_Å": {"C1–Co(s)": [1.87, 1.88], "C1–Al(s)": [2.23, 2.51], "C3–Al(s)": [1.95, 1.99], "C3–Co(s)": [2.13, 2.24]}, "own_bonds_Å": {"C1–H2": 1.1, "C3–H4": 1.1}, "bader_charge_e": -1.98, "bader_charges_e": {"C1": -0.77, "H2": 0.09, "C3": -1.37, "H4": 0.08}, "work_function_eV": {"the_layer_alone": 5.86, "with_it": 5.61}, "wavenumbers_cm-1": "300i 243 435 470 582 590 721 774 871 956 3006 3018", "to_the_nearest_spectators_Å": ["C1–Al(l) 2.91", "C1–Al(l) 4.30", "C3–Al(l) 4.60"], "structure_Å": "C1 0.00 0.00 1.10; H2 0.08 0.04 2.20; C3 -0.59 2.03 0.98; H4 -0.50 2.22 2.06; Al(s) 1.77 -1.29 -0.12; Al(s) -1.76 0.82 0.01; Co(s) -0.64 -1.28 -0.12; Co(s) 0.88 1.03 -0.19; Al(s) 0.32 3.46 -0.05; Co(s) -2.13 3.19 -0.16; Al(l) -1.37 -2.48 1.73; Al(l) 3.33 -2.66 1.72; Al(l) 3.37 4.26 1.70"}}, "doubts": ["The barrier to getting through the layer from the gas has no estimate here, and may be what limits this step."], "run_times": ["a search for a fragment's layers with the learned potential PET-MAD (84 atoms): 1,362 s on 16 vCPUs (AMD EPYC).", "anneals by molecular dynamics, and relaxations with a learned potential, and not DFT (72 atoms): 92 s on one shared H100.", "relaxations with a learned potential, and not DFT (72 atoms): 1 s on one shared H100.", "rev-vdW-DF2 relaxation of a slab in our DFT code, 5 runs (72 atoms): 29 to 128 s each on 16 vCPUs (AMD EPYC).", "rev-vdW-DF2 single point on a slab in our DFT code, with a search for lower electronic states, 3 runs (72 to 76 atoms): 34 to 1,585 s each on 16 vCPUs (AMD EPYC, Intel Xeon).", "a search for a fragment's poses with the learned potential PET-MAD (68 atoms): 142 s on 16 vCPUs (AMD EPYC).", "a search for a step's saddles with the learned potential PET-MAD, 2 runs (68 to 76 atoms): 520 to 741 s each on 16 vCPUs (AMD EPYC).", "a search for a fragment's poses among spectators with the learned potential PET-MAD (76 atoms): 448 s on 16 vCPUs (Intel Xeon).", "rev-vdW-DF2 search for a saddle and its ends in our DFT code, with the learned potential PET-MAD choosing the steps (76 atoms): 222 s on 16 vCPUs (AMD EPYC).", "r²SCAN+rVV10 single point on a slab in our DFT code, with a search for lower electronic states, 2 runs (72 to 76 atoms): 90 to 119 s each on 16 vCPUs (AMD EPYC).", "optB88-vdW single point on a slab in our DFT code, with a search for lower electronic states, 2 runs (72 to 76 atoms): 31 to 47 s each on 16 vCPUs (AMD EPYC, Intel Xeon).", "RPBE single point on a slab in our DFT code, with a search for lower electronic states, 2 runs (72 to 76 atoms): 25 to 37 s each on 16 vCPUs (AMD EPYC).", "rev-vdW-DF2 force constants of an adsorbate by finite differences in our DFT code (76 atoms): 210 s on 16 vCPUs (AMD EPYC)."]}